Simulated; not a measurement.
{"formula": "CoSb3", "space_group": "Im-3", "property": "relaxed structure and ground state", "method": {"name": "PBE0", "program": "dft", "in_general": "The crystal is relaxed with density functional theory in a plane-wave PAW code, using PBE0, a hybrid functional with a quarter of exact exchange, with spin. DFT starts from a learned potential's guess (PET-MAD or PET-OMat) where that lies near the starting structure, and from the starting structure too where the guess goes far. A few collinear magnetic orders are tried wherever a moment survives, and the relaxation keeps the starting symmetry unless such an order lowers it. All this is at 0 K, for perfectly ordered crystals, without zero-point energy, spin–orbit coupling, a Hubbard U or long-range dispersion forces. Here r²SCAN relaxes each crystal first and searches its magnetic orders. PBE0 then relaxes it again on a coarser k-mesh, and its energy is corrected to the usual mesh by the change that r²SCAN shows between the two. In HSE06, where we tested it, that leaves an error of about 2 meV per atom in an insulator, and up to 20 in a metal. Where both functionals give a crystal no moments and a gap of over 0.15 eV, and r²SCAN shows that the coarser mesh displaces its structure, that is corrected in the same way.", "caveats": ["PBE0 is meant for wide gaps. In our tests, those that it put under 5 eV were 0.5 eV too wide on average, though ZnO's and AgCl's were a little too narrow.", "The hcp Co that was compared keeps the crystal's symmetry. In our tests in HSE06, a state of its d orbitals with lower symmetry lay up to 0.11 eV per atom below that, though still above fcc Co.", "If this gap lies between the filled and the empty d levels of Co, a hybrid may overstate it, since in pyrite HSE06 sets such levels over 1 eV farther apart than GW does (Zhang and Jiang, 2021, Front. Chem. 9, 747972)."]}, "notes": ["The hcp Co that was compared keeps the crystal's symmetry. In our tests in HSE06, a state of its d orbitals with lower symmetry lay up to 0.11 eV per atom below that, though still above fcc Co."], "values": {"volume_Å3_per_atom": 22.81, "density_g_per_cm3": 7.72, "formation_energy_eV_per_atom": -0.139, "band_gap_eV": 1.23, "least_direct_gap_eV": 1.33, "magnetic_order": "none"}, "structure": {"cell": {"a": 9.003}, "sites": [["Co", "8c", 0.25, 0.25, 0.25], ["Sb", "24g", 0, 0.1578, 0.3354]], "relaxed_in": "PBE0", "starting_structure": "a measured one from the Crystallography Open Database", "before_relaxation": {"space_group": "Im-3", "cell": {"a": 9.035}, "sites": [["Co", "8c", 0.25, 0.25, 0.25], ["Sb", "24g", 0, 0.1602, 0.3351]]}}, "measured": ["Measured at an unlisted temperature: a = 9.035 Å (Acta Chemica Scandinavica A 28, 99, 1974; COD 9015513). The relaxed volume is 1.1% smaller. In the measured cell, the relaxed fractional coordinates put every atom within 0.03 Å of its measured place."], "notes_on_the_results": {"notes": ["Relaxed CoSb₃: space group Im-3, 16 atoms in the primitive cell, 22.81 Å³ per atom, 7.72 g/cm³", "Neighbours: Co has 6 Sb at 2.52 Å [octahedron, angles 85 to 95°]. Sb has 2 Co at 2.52 Å (127° apart) and 2 Sb at 2.84 and 2.96 Å.", "Formation energy: −0.139 eV per atom, from ferromagnetic fcc Co (space group Fm-3m; PBE0 puts this form 130 meV per atom lower than hcp Co) and rhombohedral Sb (space group R-3m).", "Magnetism: no moments. No lower state with moments came from a search in r²SCAN, or from a start with high spins in PBE0.", "r²SCAN had relaxed the crystal to 23.21 Å³ per atom.", "Band gap (PBE0): 1.23 eV, indirect, from Γ to H. The least direct gap is 1.33 eV, at Γ. If this gap lies between the filled and the empty d levels of Co, a hybrid may overstate it, since in pyrite HSE06 sets such levels over 1 eV farther apart than GW does (Zhang and Jiang, 2021, Front. Chem. 9, 747972). On this structure r²SCAN's gap is 0.42 eV, and direct. PBE0 is meant for wide gaps. In our tests, those that it put under 5 eV were 0.5 eV too wide on average, though ZnO's and AgCl's were a little too narrow."]}, "run_times": {"this_calculation": ["r²SCAN single point, 5 runs (16 atoms): from 14 s (3×3×3 k-mesh) to 31 s (128 k-points) on 4 vCPUs, summing to 2.2 min.", "r²SCAN relaxation (16 atoms, 4×4×4 k-mesh, 5 steps): 19 s on 16 vCPUs (Intel Xeon).", "PBE0 single point, 4 runs (16 atoms): from 43 s (3×3×3 k-mesh) to 3.8 min (3×3×3 k-mesh, spin-polarised) on 16 vCPUs (AMD EPYC), summing to 6.9 min.", "PBE0 relaxation (16 atoms, 3×3×3 k-mesh, 5 steps): 5.7 min on 16 vCPUs (AMD EPYC).", "r²SCAN single point with band energies (16 atoms, 4×4×4 k-mesh, bands at 38 k-points): 8 s on 16 vCPUs (AMD EPYC).", "r²SCAN single point with band energies (16 atoms, 4×4×4 k-mesh, bands at 16 k-points): 34 s on 4 vCPUs (AMD EPYC).", "PBE0 single point with band energies (16 atoms, 4×4×4 k-mesh, bands at 3 k-points): 2.0 min on 16 vCPUs (AMD EPYC).", "Together these used 4.2 vCPU-hours."]}}